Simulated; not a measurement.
{"capacitor": "A film of polar (Pca2₁) Hf₀.₅Zr₀.₅O₂ (111), 6 cation planes thick, at the polar bulk's lattice, between Ru(0001) electrodes, with Si in place of all the outermost cations at the top face", "model": "It's a periodic stack at 0 K, which starts as one domain with abrupt, coherent interfaces, though the search may move their outermost anions. One slab of the electrode joins the film's top to the next image's bottom, which shorts the capacitor. The cell's area is 45.3 Å², each plane has 4 of the film's cations, and the electrodes are strained onto it. The alloy is one ordered arrangement, with the same composition in every layer, so its gap can differ from a random alloy's. Unless a change is named, the film starts stoichiometric, with each face ending in a whole plane of O, one for each outermost cation. Its polar axis is at about 55° to its normal. Polarisation is counted from the cubic fluorite's, with every O kept between its two planes of cations.", "method": "Plane-wave PAW DFT in VASP 6.6.1 at 520 eV, with 4 irreducible k-points, Gaussian smearing of 0.15 eV and no spin. For each face the learned potential PET-MAD proposed structures, from a basin-hopping search of the registry and the outermost atoms' places, at one orientation of the electrode. Where it found several low ones, they were ranked by three DFT steps each, in a film of 4 cation planes whose middle was held as in the bulk. The whole stack's atoms and its third cell vector were then relaxed in r²SCAN+rVV10, with PET-MAD proposing the steps. Every other method is a single point on that structure. A barrier is the distance from the Fermi level to the film's band edge, extrapolated to its outermost cations along the straight line of the electrostatic potential at its middle's atoms, whose slope is the field. In a polar (001) fluorite that line is fitted with a tail from each face, which falls to 31% a plane, so its field is the one that the middle would have without the faces' distortions. r²SCAN+rVV10's edges are those of a crystal that repeats the film's middle, on a Γ-centred mesh and without spin–orbit coupling. Each other method's edges are those, moved by its difference from r²SCAN+rVV10 in the bulk. r²SCAN+rVV10, PBEsol, LDA and RPBE, whose gaps are too small, are each self-consistent in the whole stack, as is TASK, whose gap is wider. The values with HSE06's edges keep r²SCAN+rVV10's potential and Fermi level in the stack. The polarisation is the Berry phase of the crystal that repeats the middle, and the displacement field adds the electrons' response to the film's field, by PBEsol's optical permittivity. A layer's offset is null where it lacks a fifth or more of the bulk's anions. A contact is a pair within 1.2 times the sum of its covalent radii, and isn't a bond where anions lie between two metals.", "known_errors": "These ideal interfaces miss our marks against measured ones, which are rough, oxidised and full of defects. Our 52 barriers with HSE06's edges are a mean of 0.6 eV (28%) off, counting three that we couldn't calculate as wholly wrong, and their changes between electrodes 0.47 eV (94%), with 71% of signs right. In GaN the Fermi level always came out too near the valence band, by up to 1.2 eV. In our own tests, HSE06 in the whole stack differed from its edges alone by a mean of 0.15 eV, and by up to 0.7 (25%). An electrode twice as thick moved two stacks' barriers by up to 0.07 eV (3%), and Quantum ESPRESSO matched VASP's PBEsol barriers to a mean of 0.01 eV (under 1%). The barriers' changes on switching also miss our mark. Eight are a mean of 0.7 eV (130%) from measured ones, which is worse than guessing no change. SrRuO₃'s screening length on BaTiO₃ is 2.1 and 3.4 times two measured ones. An electrode twice as thick moved two stacks' changes by 0.05 eV (14 and 10%). The four built-in voltages that we checked against measurements were a mean of 1.3 V (about 190%) off, and two had the wrong sign. These energies have no measured values to be checked against. Faces of nearly the same energy can have very different barriers, and the search can miss a lower one. Between HfO₂, Hf₀.₅Zr₀.₅O₂ and ZrO₂ on one electrode, beyond the usual shift between those films, 30% of the barriers differed by over 0.25 eV (14% of their mean), and the worst by 2.5 eV, which can reverse the change on switching. So such a difference may come from the face that was found, and not from the film or electrode.", "numerical_checks": {"polarised_upwards": "The relaxation took 5 DFT points, and left a largest force of 0.018 eV/Å. A single point with spin ended with no moment over 0.05 µB. A finer k-mesh moves PBEsol's barriers by up to 0.005 eV (0.1% of its gap), and the voltage across the film from 0.416 to 0.406 V (by 2%).", "polarised_downwards": "The relaxation took 5 DFT points, and left a largest force of 0.024 eV/Å. A single point with spin ended with no moment over 0.05 µB. A finer k-mesh moves PBEsol's barriers by up to 0.017 eV (0.4% of its gap), and the voltage across the film from -0.284 to -0.299 V (by 5%)."}, "the_film's_bulk": {"lattice": "stress-free", "atoms_in_its_cell": 12, "that_cell's_r²SCAN+rVV10_edges_A": [5.245, 5.035, 5.057], "angles_deg": [90.0, 90.0, 90.0], "gaps_eV": {"r²SCAN+rVV10": 4.59, "PBEsol": 4.03, "LDA": 3.97, "RPBE": 4.14, "TASK": 5.33, "HSE06": 5.75}, "the_polar_phase's_r²SCAN+rVV10_polarisation_across_the_film_uC_per_cm2": 31.9, "its_PBEsol_optical_permittivity": 5.31}, "the_electrodes": {"crystal": "hcp Ru", "face": "Ru(0001)", "r²SCAN+rVV10_bulk_a_b_c_A": [2.699, 2.699, 4.255], "principal_strains_to_fit_the_film_percent": [2.6, -0.1], "atomic_planes": 6, "atoms_in_its_first_plane": {"Ru": 7}}, "on_switching": {"about": "Each polarity has its own lowest interfaces, so these include any change in their bonding or registry, which a real electrode may not follow. The effective screening length is ε₀ times the barrier's change over the displacement field's, and is negative where that bonding outweighs the imperfect screening.", "the_bottom_electrode": {"electron_barrier_with_the_polarisation_pointing_away_less_towards_it_eV": {"r²SCAN+rVV10": -0.13, "PBEsol": -0.1, "LDA": -0.1, "RPBE": -0.1, "TASK": -0.15, "the_methods_agree_in_sign": "yes", "PBEsol_on_a_finer_k-mesh": -0.1}, "r²SCAN+rVV10_effective_screening_length_A": -0.015}, "the_top_electrode": {"electron_barrier_with_the_polarisation_pointing_away_less_towards_it_eV": {"r²SCAN+rVV10": -0.63, "PBEsol": -0.6, "LDA": -0.59, "RPBE": -0.6, "TASK": -0.64, "the_methods_agree_in_sign": "yes", "PBEsol_on_a_finer_k-mesh": -0.61}, "r²SCAN+rVV10_effective_screening_length_A": -0.073}, "built-in_voltage_as_the_top's_electron_barrier_less_the_bottom's_interpolated_to_no_displacement_field_V": {"r²SCAN+rVV10": 0.08, "PBEsol": 0.05, "LDA": 0.04, "RPBE": 0.07, "TASK": 0.11, "the_methods_agree_in_sign": "too close to tell"}, "mean_of_the_two_electron_barriers_upwards_less_downwards_eV": {"r²SCAN+rVV10": 0.25, "PBEsol": 0.25, "LDA": 0.24, "RPBE": 0.25, "TASK": 0.25, "the_methods_agree_in_sign": "yes"}, "energy_polarised_upwards_less_downwards_J_per_m2": {"r²SCAN+rVV10": -0.08, "PBEsol": -0.08, "LDA": -0.09, "RPBE": -0.11, "the_methods_agree_in_sign": "yes", "PBEsol_on_a_finer_k-mesh": -0.08}, "r²SCAN+rVV10_voltage_on_the_top_electrode_that_would_make_both_equally_stable_to_first_order_V": 0.11}, "what_the_change_does": {"about": "These are against the same capacitor with no change. The changed face was searched afresh, so they include any change in its reconstruction or registry, which can outweigh a small change's own effect.", "without_the_change": "It stays polar, with 109% of the bulk's polarisation across its middle.", "polarised_upwards": {"outcome": "It stays polar, with 120% of the bulk's polarisation across its middle, though at a face it became distorted.", "shift_of_the_top's_electron_barrier_eV": {"r²SCAN+rVV10": 0.3, "PBEsol": 0.26, "LDA": 0.25, "RPBE": 0.29, "TASK": 0.34, "the_methods_agree_in_sign": "yes"}}, "polarised_downwards": {"outcome": "It stays polar, with 112% of the bulk's polarisation across its middle, though at a face it became distorted.", "shift_of_the_top's_electron_barrier_eV": {"r²SCAN+rVV10": -0.12, "PBEsol": -0.15, "LDA": -0.15, "RPBE": -0.13, "TASK": -0.08, "the_methods_agree_in_sign": "yes"}}}, "polarised_upwards": {"outcome": "It stays polar, with 120% of the bulk's polarisation across its middle, though at a face it became distorted.", "between_the_outermost_cation_planes_A": 14.86, "barriers_at_the_bottom_and_top_eV": {"HSE06's edges on r²SCAN+rVV10's line-up": {"for_electrons": [2.28, 2.75], "for_holes": [3.36, 2.89]}, "r²SCAN+rVV10": {"for_electrons": [1.85, 2.33], "for_holes": [2.62, 2.15]}, "PBEsol": {"for_electrons": [1.59, 2.01], "for_holes": [2.32, 1.9]}, "LDA": {"for_electrons": [1.54, 1.94], "for_holes": [2.32, 1.92]}, "RPBE": {"for_electrons": [1.66, 2.1], "for_holes": [2.36, 1.92]}, "TASK": {"for_electrons": [2.22, 2.75], "for_holes": [2.99, 2.46]}, "PBEsol_on_a_finer_k-mesh": {"for_electrons": [1.59, 2.0], "for_holes": [2.31, 1.91]}}, "upward_field_in_the_film_MV_per_cm": {"r²SCAN+rVV10": 3.2, "PBEsol": 2.8, "LDA": 2.7, "RPBE": 3.0, "TASK": 3.5}, "r²SCAN+rVV10_in_the_middle": {"upward_polarisation_of_its_structure_at_no_field_uC_per_cm2": 38.2, "upward_displacement_field_uC_per_cm2": 39.7, "strain_across_the_film_percent": -0.1}, "r²SCAN+rVV10_cation_planes_from_the_bottom": {"height_A": [0.0, 2.96, 5.91, 8.87, 11.81, 14.86], "cations'_offset_above_their_layer's_anions_A": [0.17, 0.2, 0.19, 0.19, 0.21, 0.24], "that_offset_in_the_bulk_A": [0.17, 0.17, 0.17, 0.17, 0.17, 0.17], "states_at_the_Fermi_level_per_eV_and_cation": [0.081, 0.0046, 0.00021, 5.7e-05, 0.0012, 0.011], "nearest_phase_of_each_layer": ["polar upwards", "polar upwards", "polar upwards", "polar upwards", "polar upwards", "distorted"], "cations'_mean_Bader_charge_e": [2.57, 2.67, 2.67, 2.67, 2.67, 2.78]}, "r²SCAN+rVV10_interfaces": {"bottom": {"outermost_cations_to_the_electrode's_first_plane_A": 2.89, "that_plane's_buckling_A": 0.15, "outermost_non-metals'_heights_beyond_those_cations_A": {"O": [0.74, 0.8, 0.84, 0.98]}, "contacts_from_the_film_to_the_electrode": [{"pair": "O–Ru", "per_nm2": 11.0, "shortest_and_mean_A": [1.98, 2.18]}, {"pair": "Zr–Ru", "per_nm2": 17.7, "shortest_and_mean_A": [2.96, 3.45]}, {"pair": "Hf–Ru", "per_nm2": 15.5, "shortest_and_mean_A": [3.0, 3.43]}], "Bader_charge_of_the_electrode's_nearer_half_e_per_nm2": 1.41, "outermost_non-metals'_mean_Bader_charges_e": {"O": -1.24}, "search": "Of 192 structures relaxed on PET-MAD, no other was distinct and low enough to try in DFT."}, "top": {"outermost_cations_to_the_electrode's_first_plane_A": 2.76, "that_plane's_buckling_A": 0.1, "outermost_non-metals'_heights_beyond_those_cations_A": {"O": [-0.52, 0.59, 0.62, 1.15]}, "contacts_from_the_film_to_the_electrode": [{"pair": "O–Ru", "per_nm2": 11.0, "shortest_and_mean_A": [2.17, 2.23]}, {"pair": "Si–Ru", "per_nm2": 13.3, "shortest_and_mean_A": [2.41, 2.74]}], "the_film_is_reconstructed_here": "Its outermost cations lie up to 2.1 Å from the bulk's sites, and its atoms under the outermost cations lie up to 0.6 Å from the bulk's sites.", "Bader_charge_of_the_electrode's_nearer_half_e_per_nm2": 1.28, "outermost_non-metals'_mean_Bader_charges_e": {"O": -1.54}, "search": "PET-MAD relaxed 192 structures, and DFT tried 4. In J/m² over the chosen one they had 0.20, 0.00, 0.34, 0.20 in r²SCAN+rVV10, roughly, and -0.15, 0.00, 0.05, 0.07 on PET-MAD."}}, "r²SCAN+rVV10_structure": {"formula": "O48Hf10Zr10Si4Ru42", "cell_A": [[-3.486, 6.227, 0.0], [-7.27, 0.0, 0.0], [0.487, -2.643, 30.925]], "only_these_atoms_are_printed": "those from 0.7 Å inside the outermost cations' planes to 3.7 Å outside", "atoms_x_y_z_A": "Ru -5.80 2.95 -2.96; Ru -7.84 4.70 -2.95; Ru -3.78 1.15 -2.92; Ru -6.31 0.38 -2.91; Ru -1.17 2.01 -2.88; Ru -3.26 3.84 -2.84; Ru -5.32 5.59 -2.80; O -7.81 4.46 -0.98; O -1.07 1.63 -0.84; O -5.64 1.07 -0.80; O -3.29 4.19 -0.74; O -5.46 5.35 -0.45; Hf -3.53 6.20 -0.11; Zr -5.19 3.19 -0.06; Zr -7.34 6.21 -0.02; Hf -8.95 3.24 0.19; O -3.51 2.01 0.52; Si -2.72 4.10 14.17; O -6.29 2.13 14.27; O -8.51 3.48 14.34; Si -4.71 1.61 14.43; Si -7.57 2.54 15.35; O -3.08 5.04 15.45; O -1.10 1.05 15.48; Si -4.73 5.59 15.50; O -4.33 1.55 16.01; Ru -7.78 3.55 17.57; Ru -9.87 5.31 17.60; Ru -5.27 4.54 17.60; Ru -5.75 1.84 17.62; Ru -3.80 0.05 17.63; Ru -1.16 0.96 17.66; Ru -3.24 2.69 17.67"}}, "polarised_downwards": {"outcome": "It stays polar, with 112% of the bulk's polarisation across its middle, though at a face it became distorted.", "between_the_outermost_cation_planes_A": 14.88, "barriers_at_the_bottom_and_top_eV": {"HSE06's edges on r²SCAN+rVV10's line-up": {"for_electrons": [2.4, 2.12], "for_holes": [3.25, 3.54]}, "r²SCAN+rVV10": {"for_electrons": [1.98, 1.7], "for_holes": [2.52, 2.8]}, "PBEsol": {"for_electrons": [1.69, 1.41], "for_holes": [2.24, 2.52]}, "LDA": {"for_electrons": [1.64, 1.35], "for_holes": [2.24, 2.53]}, "RPBE": {"for_electrons": [1.76, 1.49], "for_holes": [2.29, 2.55]}, "TASK": {"for_electrons": [2.37, 2.1], "for_holes": [2.87, 3.13]}, "PBEsol_on_a_finer_k-mesh": {"for_electrons": [1.69, 1.39], "for_holes": [2.24, 2.54]}}, "upward_field_in_the_film_MV_per_cm": {"r²SCAN+rVV10": -1.9, "PBEsol": -1.9, "LDA": -1.9, "RPBE": -1.8, "TASK": -1.8}, "r²SCAN+rVV10_in_the_middle": {"upward_polarisation_of_its_structure_at_no_field_uC_per_cm2": -35.7, "upward_displacement_field_uC_per_cm2": -36.6, "strain_across_the_film_percent": -0.2}, "r²SCAN+rVV10_cation_planes_from_the_bottom": {"height_A": [0.0, 2.93, 5.88, 8.83, 11.76, 14.88], "cations'_offset_above_their_layer's_anions_A": [-0.23, -0.18, -0.18, -0.18, -0.18, -0.13], "that_offset_in_the_bulk_A": [-0.17, -0.17, -0.17, -0.17, -0.17, -0.17], "states_at_the_Fermi_level_per_eV_and_cation": [0.12, 0.006, 0.00031, 4.5e-05, 0.00077, 0.0062], "nearest_phase_of_each_layer": ["polar downwards, but distorted", "polar downwards", "polar downwards", "polar downwards", "polar downwards", "distorted"], "cations'_mean_Bader_charge_e": [2.52, 2.67, 2.67, 2.67, 2.67, 2.99]}, "r²SCAN+rVV10_interfaces": {"bottom": {"outermost_cations_to_the_electrode's_first_plane_A": 2.79, "that_plane's_buckling_A": 0.16, "outermost_non-metals'_heights_beyond_those_cations_A": {"O": [-0.33, 0.65, 0.73, 0.79]}, "contacts_from_the_film_to_the_electrode": [{"pair": "O–Ru", "per_nm2": 6.6, "shortest_and_mean_A": [2.04, 2.09]}, {"pair": "Zr–Ru", "per_nm2": 17.7, "shortest_and_mean_A": [2.94, 3.39]}, {"pair": "Hf–Ru", "per_nm2": 13.3, "shortest_and_mean_A": [2.99, 3.29]}], "Bader_charge_of_the_electrode's_nearer_half_e_per_nm2": -0.78, "outermost_non-metals'_mean_Bader_charges_e": {"O": -1.27}, "search": "PET-MAD relaxed 192 structures, and DFT tried 4. In J/m² over the chosen one they had 0.00, 0.05, 0.06, 0.30 in r²SCAN+rVV10, roughly, and 0.00, 0.02, 0.09, 0.31 on PET-MAD."}, "top": {"outermost_cations_to_the_electrode's_first_plane_A": 2.75, "that_plane's_buckling_A": 0.13, "outermost_non-metals'_heights_beyond_those_cations_A": {"O": [0.11, 0.67, 0.68, 0.81]}, "contacts_from_the_film_to_the_electrode": [{"pair": "O–Ru", "per_nm2": 8.8, "shortest_and_mean_A": [2.02, 2.11]}, {"pair": "Si–Ru", "per_nm2": 6.6, "shortest_and_mean_A": [2.44, 2.7]}], "the_film_is_reconstructed_here": "Its outermost cations lie up to 1.5 Å from the bulk's sites, and its atoms under the outermost cations lie up to 1.5 Å from the bulk's sites.", "Bader_charge_of_the_electrode's_nearer_half_e_per_nm2": 2.44, "outermost_non-metals'_mean_Bader_charges_e": {"O": -1.47}, "search": "PET-MAD relaxed 192 structures, and DFT tried 3. In J/m² over the chosen one they had 0.00, 0.05, 0.36 in r²SCAN+rVV10, roughly, and 0.00, 0.06, 0.30 on PET-MAD."}}, "r²SCAN+rVV10_structure": {"formula": "O48Si4Hf10Zr10Ru42", "cell_A": [[-3.486, 6.227, 0.0], [-7.27, 0.0, 0.0], [2.052, 0.77, 30.824]], "only_these_atoms_are_printed": "those from 0.7 Å inside the outermost cations' planes to 3.7 Å outside", "atoms_x_y_z_A": "Ru -8.20 2.13 -2.86; Ru -6.11 0.37 -2.83; Ru -5.53 2.97 -2.81; Ru -2.91 3.87 -2.81; Ru -3.47 1.27 -2.78; Ru -7.65 4.81 -2.76; Ru -4.85 5.79 -2.70; O -5.73 2.80 -0.79; O -7.81 4.49 -0.73; O -4.26 6.06 -0.65; Hf -5.89 4.82 -0.08; Zr -9.71 4.89 -0.06; Zr -7.55 1.92 0.00; Hf -4.05 1.92 0.14; O -2.15 2.66 0.33; O -5.75 0.69 0.56; Si -5.73 2.81 14.33; O -6.52 4.30 14.33; Si -10.07 6.21 14.74; O -2.79 0.79 14.96; O -6.75 1.61 14.98; Si -3.17 2.41 14.98; O -8.54 5.91 15.33; Si -6.92 5.51 15.45; O -1.98 3.27 15.55; O -3.92 5.41 15.56; O -4.67 2.62 15.69; Ru -7.15 1.77 17.58; Ru -3.96 5.33 17.59; Ru -9.19 3.49 17.59; Ru -2.50 0.84 17.62; Ru -8.61 6.18 17.62; Ru -6.59 4.47 17.64; Ru -4.59 2.65 17.71"}}, "run_times": ["r²SCAN+rVV10 relaxation of the film's bulk crystal in VASP (12 atoms): 830 s on 32 vCPUs (AMD EPYC).", "r²SCAN+rVV10, PBEsol, LDA, RPBE, TASK band edges of the film's bulk crystal in VASP (12 atoms): 117 s on 32 vCPUs (AMD EPYC).", "HSE06 band edges of the film's bulk crystal in VASP (12 atoms): 3,415 s on 32 vCPUs (AMD EPYC).", "r²SCAN+rVV10 Berry phases and PBEsol optical permittivity of the film's bulk crystal in VASP (12 atoms): 938 s on 32 vCPUs (AMD EPYC).", "r²SCAN+rVV10 relaxation of an electrode's bulk crystal in VASP (2 atoms): 217 s on 16 vCPUs (AMD EPYC).", "search for an interface's structure with the learned potential PET-MAD, 4 runs (78 atoms): 298 to 507 s each on 32 vCPUs (AMD EPYC, Intel Xeon).", "first relaxation of a capacitor with the learned potential PET-MAD, 14 runs (90 to 114 atoms): 14 to 27 s each on 8 vCPUs (AMD EPYC, Intel Xeon).", "r²SCAN+rVV10 relaxation of a capacitor in VASP, with steps from PET-MAD, 14 runs (90 to 114 atoms): 982 to 3,941 s each on 32 vCPUs (AMD EPYC, Intel Xeon).", "r²SCAN+rVV10 single point of a capacitor in VASP, with Bader charges by critic2, 3 runs (114 atoms): 701 to 1,152 s each on 32 vCPUs (AMD EPYC, Intel Xeon).", "PBEsol, LDA, RPBE single points of a capacitor in VASP, 3 runs (114 atoms): 815 to 1,391 s each on 32 vCPUs (AMD EPYC).", "PBEsol single point of a capacitor in VASP, 3 runs (114 atoms): 1,318 to 1,646 s each on 32 vCPUs (AMD EPYC, Intel Xeon).", "r²SCAN+rVV10 single point of a capacitor with spin in VASP, 3 runs (114 atoms): 1,820 to 3,823 s each on 32 vCPUs (AMD EPYC, Intel Xeon).", "TASK single point of a capacitor in VASP, 3 runs (114 atoms): 727 to 1,210 s each on 32 vCPUs (AMD EPYC, Intel Xeon).", "r²SCAN+rVV10 band edges and Berry phase of a crystal that repeats the film's middle in VASP, 3 runs (12 atoms): 73 to 114 s each on 32 vCPUs (AMD EPYC, Intel Xeon)."]}